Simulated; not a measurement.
{"formula": "BaLaIO6", "space_group": "P312", "property": "effective masses", "method": {"name": "r²SCAN without spin–orbit coupling or phonons, as the bare bands' conductivity masses, averaged over each edge's carriers at 300 K", "program": "The DFT code and BoltzTraP2 26.3.1", "known_error": "In our tests against HSE06 with spin–orbit coupling, r²SCAN's mean masses were 8% off for the electrons of 12 semiconductors and 13% off for the holes of nine, which were mostly too light."}, "notes": ["A carrier's mass is the harmonic mean over directions.", "The distance to the next band is the least at one k-point, among the states within 0.1 eV of the edge.", "The remaining notes are on the crystal's structure and ground state.", "The gap in r²SCAN is typically 20 to 30% too narrow, by our tests."], "values": {"electron_mass_mₑ": 0.64, "electron_masses_by_direction_mₑ": {"in the ab plane": 0.68, "along c": 0.58}, "electron_density_of_states_mass_mₑ": 0.63, "effective_density_of_conduction_states_at_300_K_per_cm3": 1.2e+19, "conduction_bottom_at": "Γ", "distance_to_the_next_conduction_band_eV": 2.77, "hole_mass_mₑ": 1.9, "hole_masses_by_direction_mₑ": {"in the ab plane": 1.6, "along c": 3.1}, "hole_density_of_states_mass_mₑ": 1.8, "effective_density_of_valence_states_at_300_K_per_cm3": 5.9e+19, "valence_top_at": "Γ", "distance_to_the_next_valence_band_eV": 0.14}, "structure": {"cell": {"a": 5.872, "c": 5.379}, "sites": [["Ba", "1a", 0, 0, 0], ["La", "1d", "1/3", "2/3", 0.5], ["I", "1f", "2/3", "1/3", 0.5], ["O", "6l", 0.4054, 0.0649, 0.6996]], "relaxed_in": "r²SCAN", "starting_structure": "a calculated one from the Alexandria database"}, "ground_state": {"method": "r²SCAN", "program": "dft", "energy_above_hull_meV_per_atom": 93, "magnetic_order": "none"}, "run_times": {"this_property": ["r²SCAN single point with band energies, 3 runs (9 atoms, 80 k-points): from 12 s (bands at 34 k-points) to 19 s (bands at 52 k-points) on 4 vCPUs (Intel Xeon), summing to 49 s.", "r²SCAN single point with band energies, 2 runs (9 atoms, 80 k-points, bands at 320 k-points): 15 to 23 s each on 16 vCPUs.", "BoltzTraP2, band interpolation and Boltzmann transport (9 atoms, 4 bands, 115 irreducible k-points): 5 s on 4 vCPUs (AMD EPYC).", "Together these used 14 vCPU-minutes."]}}